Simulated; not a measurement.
{"material": "Al₀.₅₆₂₅Ga₀.₄₃₇₅As/Si₀.₀₆₂₅Ge₀.₈₇₅Sn₀.₀₆₂₅ on Ge(110)", "family": "junctions between semiconductors of different families", "design": {"substrate": "Ge", "face": "110", "first": "Al0.5625Ga0.4375As", "second": "Si0.0625Ge0.875Sn0.0625"}, "junction": "Al₀.₅₆₂₅Ga₀.₄₃₇₅As/Si₀.₀₆₂₅Ge₀.₈₇₅Sn₀.₀₆₂₅ on Ge(110)", "substrate": "Ge", "face": "110", "method": "VASP. Each layer is strained to the substrate's lattice and relaxed in r²SCAN+rVV10. Its band edges are HSE06's, plus the shift that spin–orbit coupling gives the valence edge in r²SCAN. A superlattice of the two, relaxed in r²SCAN, lines them up. An alloy's conduction edge is the centre of its lowest unfolded valley. Its valence edge comes from the centre of its cell's three top levels, split again by the standard three-band formula, with its parents' calculated splitting under this strain and the cell's own strength of spin–orbit coupling.", "check_against_measurements": {"summary": "Against 14 measured junctions between families, the barrier for holes missed by 0.38 eV on average and by up to 0.75. Ten have germanium or its tin alloy as one side, six of them from one laboratory, and all ten steps came out too large in size. Only two join a III–V to a II–VI, and both came out about 0.2 eV too small. The other two, with silicon and copper chloride, came out 0.6 eV too small, and silicon-rich layers were left out of these rules after that was seen. Ten were measured on (001), where the offset depends on the interface's make-up, and all were calculated on (110). Barriers for electrons missed by 0.34 on average, their changes were no better than predicting none, and the gaps weren't scored.", "properties": {"barrier for holes": {"bar": "missed, with values 0.38 eV off on average against a bar of 0.34, though its error in a change is 0.17 where predicting no change has 0.49", "least_change_taken_as_resolved": "0.65 eV"}}, "failed": {"barrier for electrons": "an error in a change of 0.34 eV, against a bar of 0.17 and 0.33 for predicting no change"}}, "limits": "The atoms are at rest and the interfaces abrupt. Each layer is taken as coherent and uniform, whether or not it could be grown so. This method's gaps are mostly too small, by up to about 0.3 eV in cubic III–V compounds, 0.5 in cubic II–VI ones and 0.9 in ZnO, so it can close a narrow gap that is really open. Real interfaces between families mix and dope each other, which is left out. Against the centre of the top levels in cells of 256 atoms, in r²SCAN without spin–orbit coupling, an alloy's valence edge was mostly within 0.04 eV, but up to 0.12 too low in alloys of very unlike anions, whose highest, partly localised level lay up to 0.18 above it. The small cell also mixes the valleys, so the conduction edge can lie 0.3 eV above the cell's lowest level, and is then uncertain by about 0.1.", "definition": "A barrier is the step in energy that a carrier meets in passing from the first layer into the second, as the mean of the superlattice's two interfaces. For electrons it is the second layer's conduction edge less the first's, and for holes the first layer's valence edge less the second's.", "barriers_eV": {"HSE06": {"electrons": -0.329, "holes": -1.021}, "HSE06 with spin–orbit coupling": {"electrons": -0.329, "holes": -1.017}}, "alignment_as_calculated": "of type I, with both carriers in the second layer, though its smaller barrier is near enough to zero for the method's error to change the type", "first_layer": {"material": "Al0.5625Ga0.4375As", "cell": "one special quasirandom structure of 32 atoms", "unstrained_a_by_Vegards_law_A": 5.659, "mean_strain_in_plane_percent": -0.16, "strain_along_growth_axis_percent": 0.11, "mean_tensile_stress_in_plane_GPa": -0.3, "mean_bond_lengths_A": {"Al–As": 2.448, "Ga–As": 2.449}, "band_gap_eV": {"HSE06": 2.04, "HSE06 with spin–orbit coupling": 1.941}, "HSE06_valleys_above_conduction_edge_eV": {"X": [0.02, 0.02, 0.0], "Δ": [0.1, 0.1, 0.08], "Γ": [0.15], "L": [0.3, 0.3, 0.27, 0.28]}, "splitting_of_top_two_valence_bands_from_its_parents_under_this_strain_eV": 0.013, "small_cells_own_highest_level_above_the_valence_edge_eV": -0.003, "structure_before_relaxing": {"cell_A": [[7.99, 0.0, 0.0], [0.0, 11.3, 0.0], [0.0, 0.0, 8.011]], "symbols": ["Al", "As", "Al", "As", "Al", "As", "Ga", "As", "Al", "As", "Al", "As", "Al", "As", "Al", "As", "Al", "As", "Ga", "As", "Ga", "As", "Ga", "As", "Ga", "As", "Al", "As", "Ga", "As", "Ga", "As"], "positions_A": [[0.0, 0.0, 1.001], [0.0, 1.412, 3.004], [1.998, 2.825, 3.004], [1.998, 4.238, 1.001], [0.0, 0.0, 5.007], [0.0, 1.412, 7.009], [1.998, 2.825, 7.009], [1.998, 4.238, 5.007], [0.0, 5.65, 1.001], [0.0, 7.062, 3.004], [1.998, 8.475, 3.004], [1.998, 9.888, 1.001], [0.0, 5.65, 5.007], [0.0, 7.062, 7.009], [1.998, 8.475, 7.009], [1.998, 9.888, 5.007], [3.995, 0.0, 1.001], [3.995, 1.412, 3.004], [5.993, 2.825, 3.004], [5.993, 4.238, 1.001], [3.995, 0.0, 5.007], [3.995, 1.412, 7.009], [5.993, 2.825, 7.009], [5.993, 4.238, 5.007], [3.995, 5.65, 1.001], [3.995, 7.062, 3.004], [5.993, 8.475, 3.004], [5.993, 9.888, 1.001], [3.995, 5.65, 5.007], [3.995, 7.062, 7.009], [5.993, 8.475, 7.009], [5.993, 9.888, 5.007]]}, "structure_after_relaxing": {"cell_A": [[7.99, 0.0, 0.0], [0.0, 11.3, 0.0], [0.0, 0.0, 8.012]], "symbols": ["Al", "As", "Al", "As", "Al", "As", "Ga", "As", "Al", "As", "Al", "As", "Al", "As", "Al", "As", "Al", "As", "Ga", "As", "Ga", "As", "Ga", "As", "Ga", "As", "Al", "As", "Ga", "As", "Ga", "As"], "positions_A": [[-0.001, 0.003, 1.001], [0.001, 1.413, 3.004], [2.0, 2.827, 3.006], [1.997, 4.236, 1.002], [-0.001, 0.006, 5.008], [-0.0, 1.413, 7.011], [2.0, 2.828, 7.009], [1.996, 4.238, 5.007], [0.0, 5.652, 1.0], [0.0, 7.061, 3.005], [1.998, 8.475, 3.004], [1.998, 9.888, 1.002], [-0.0, 5.653, 5.009], [0.001, 7.062, 7.009], [1.997, 8.479, 7.011], [1.996, 9.887, 5.007], [3.996, -0.001, 1.001], [3.994, 1.41, 3.002], [5.989, 2.825, 3.006], [5.994, 4.236, 1.001], [3.997, 0.003, 5.009], [3.995, 1.41, 7.013], [5.989, 2.827, 7.008], [5.995, 4.237, 5.007], [3.997, 5.646, 1.0], [3.995, 7.06, 3.004], [5.992, 8.472, 3.003], [5.993, 9.887, 1.002], [3.997, 5.646, 5.009], [3.993, 7.061, 7.01], [5.99, 8.474, 7.01], [5.994, 9.886, 5.006]]}}, "second_layer": {"material": "Si0.0625Ge0.875Sn0.0625", "cell": "one special quasirandom structure of 32 atoms", "unstrained_a_by_Vegards_law_A": 5.692, "mean_strain_in_plane_percent": -0.74, "strain_along_growth_axis_percent": 0.4, "mean_tensile_stress_in_plane_GPa": -1.4, "mean_bond_lengths_A": {"Ge–Ge": 2.445, "Ge–Sn": 2.574, "Si–Ge": 2.411, "Si–Sn": 2.537}, "band_gap_eV": {"HSE06": 0.69, "HSE06 with spin–orbit coupling": 0.595}, "HSE06_valleys_above_conduction_edge_eV": {"L": [0.14, 0.13, 0.0, 0.01], "Γ": [0.17], "Δ": [0.27, 0.27, 0.18], "X": [0.41, 0.42, 0.29]}, "splitting_of_top_two_valence_bands_from_its_parents_under_this_strain_eV": 0.059, "small_cells_own_highest_level_above_the_valence_edge_eV": -0.006, "structure_before_relaxing": {"cell_A": [[7.99, 0.0, 0.0], [0.0, 11.3, 0.0], [0.0, 0.0, 8.086]], "symbols": ["Ge", "Ge", "Si", "Ge", "Si", "Ge", "Ge", "Ge", "Ge", "Ge", "Sn", "Ge", "Ge", "Ge", "Ge", "Ge", "Ge", "Sn", "Ge", "Ge", "Ge", "Ge", "Ge", "Ge", "Ge", "Ge", "Ge", "Ge", "Ge", "Ge", "Ge", "Ge"], "positions_A": [[0.0, 0.0, 1.011], [0.0, 1.412, 3.032], [1.998, 2.825, 3.032], [1.998, 4.238, 1.011], [0.0, 0.0, 5.053], [0.0, 1.412, 7.075], [1.998, 2.825, 7.075], [1.998, 4.238, 5.053], [0.0, 5.65, 1.011], [0.0, 7.062, 3.032], [1.998, 8.475, 3.032], [1.998, 9.888, 1.011], [0.0, 5.65, 5.053], [0.0, 7.062, 7.075], [1.998, 8.475, 7.075], [1.998, 9.888, 5.053], [3.995, 0.0, 1.011], [3.995, 1.412, 3.032], [5.993, 2.825, 3.032], [5.993, 4.238, 1.011], [3.995, 0.0, 5.053], [3.995, 1.412, 7.075], [5.993, 2.825, 7.075], [5.993, 4.238, 5.053], [3.995, 5.65, 1.011], [3.995, 7.062, 3.032], [5.993, 8.475, 3.032], [5.993, 9.888, 1.011], [3.995, 5.65, 5.053], [3.995, 7.062, 7.075], [5.993, 8.475, 7.075], [5.993, 9.888, 5.053]]}, "structure_after_relaxing": {"cell_A": [[7.99, 0.0, 0.0], [0.0, 11.3, 0.0], [0.0, 0.0, 8.082]], "symbols": ["Ge", "Ge", "Si", "Ge", "Si", "Ge", "Ge", "Ge", "Ge", "Ge", "Sn", "Ge", "Ge", "Ge", "Ge", "Ge", "Ge", "Sn", "Ge", "Ge", "Ge", "Ge", "Ge", "Ge", "Ge", "Ge", "Ge", "Ge", "Ge", "Ge", "Ge", "Ge"], "positions_A": [[-0.011, 0.037, 0.998], [0.026, 1.415, 3.061], [1.903, 2.898, 3.035], [1.973, 4.227, 1.024], [-0.009, 0.034, 5.067], [-0.018, 1.408, 7.044], [1.989, 2.821, 7.068], [1.978, 4.234, 5.038], [-0.013, 5.649, 0.984], [-0.081, 6.985, 3.031], [1.997, 8.492, 3.036], [1.983, 9.937, 0.906], [-0.013, 5.649, 5.078], [0.003, 7.053, 7.071], [1.976, 8.467, 7.066], [1.956, 9.961, 5.155], [4.012, -0.042, 0.91], [3.969, 1.426, 3.029], [6.081, 2.895, 3.035], [6.012, 4.226, 0.981], [4.011, -0.041, 5.149], [4.012, 1.428, 7.07], [5.999, 2.823, 7.068], [6.007, 4.233, 5.081], [4.005, 5.624, 1.0], [4.08, 6.989, 3.034], [5.999, 8.477, 3.036], [6.012, 9.862, 0.997], [4.005, 5.625, 5.061], [3.992, 7.059, 7.067], [6.014, 8.461, 7.067], [6.037, 9.886, 5.065]]}}, "superlattice_before_relaxing": {"cell_A": [[7.99, 0.0, 0.0], [0.0, 11.3, 0.0], [0.0, 0.0, 32.188]], "symbols": ["Al", "As", "Al", "As", "Al", "As", "Ga", "As", "Al", "As", "Al", "As", "Al", "As", "Al", "As", "Al", "As", "Ga", "As", "Ga", "As", "Ga", "As", "Ga", "As", "Al", "As", "Ga", "As", "Ga", "As", "Al", "As", "Al", "As", "Al", "As", "Ga", "As", "Al", "As", "Al", "As", "Al", "As", "Al", "As", "Al", "As", "Ga", "As", "Ga", "As", "Ga", "As", "Ga", "As", "Al", "As", "Ga", "As", "Ga", "As", "Ge", "Ge", "Si", "Ge", "Si", "Ge", "Ge", "Ge", "Ge", "Ge", "Sn", "Ge", "Ge", "Ge", "Ge", "Ge", "Ge", "Sn", "Ge", "Ge", "Ge", "Ge", "Ge", "Ge", "Ge", "Ge", "Ge", "Ge", "Ge", "Ge", "Ge", "Ge", "Ge", "Ge", "Si", "Ge", "Si", "Ge", "Ge", "Ge", "Ge", "Ge", "Sn", "Ge", "Ge", "Ge", "Ge", "Ge", "Ge", "Sn", "Ge", "Ge", "Ge", "Ge", "Ge", "Ge", "Ge", "Ge", "Ge", "Ge", "Ge", "Ge", "Ge", "Ge"], "positions_A": [[7.989, 0.003, 1.001], [0.001, 1.413, 3.004], [2.0, 2.827, 3.006], [1.997, 4.236, 1.002], [7.99, 0.006, 5.008], [7.99, 1.413, 7.011], [2.0, 2.828, 7.009], [1.996, 4.238, 5.007], [0.0, 5.652, 1.0], [0.0, 7.061, 3.005], [1.998, 8.475, 3.004], [1.998, 9.888, 1.002], [7.99, 5.653, 5.009], [0.001, 7.062, 7.009], [1.997, 8.479, 7.011], [1.996, 9.887, 5.007], [3.996, 11.299, 1.001], [3.994, 1.41, 3.002], [5.989, 2.825, 3.006], [5.994, 4.236, 1.001], [3.997, 0.003, 5.009], [3.995, 1.41, 7.013], [5.989, 2.827, 7.008], [5.995, 4.237, 5.007], [3.997, 5.646, 1.0], [3.995, 7.06, 3.004], [5.992, 8.472, 3.003], [5.993, 9.887, 1.002], [3.997, 5.646, 5.009], [3.993, 7.061, 7.01], [5.99, 8.474, 7.01], [5.994, 9.886, 5.006], [7.989, 0.003, 9.013], [0.001, 1.413, 11.016], [2.0, 2.827, 11.018], [1.997, 4.236, 9.014], [7.99, 0.006, 13.02], [7.99, 1.413, 15.023], [2.0, 2.828, 15.021], [1.996, 4.238, 13.019], [0.0, 5.652, 9.012], [0.0, 7.061, 11.017], [1.998, 8.475, 11.016], [1.998, 9.888, 9.014], [7.99, 5.653, 13.02], [0.001, 7.062, 15.021], [1.997, 8.479, 15.023], [1.996, 9.887, 13.019], [3.996, 11.299, 9.013], [3.994, 1.41, 11.014], [5.989, 2.825, 11.018], [5.994, 4.236, 9.013], [3.997, 0.003, 13.021], [3.995, 1.41, 15.024], [5.989, 2.827, 15.02], [5.995, 4.237, 13.019], [3.997, 5.646, 9.012], [3.995, 7.06, 11.016], [5.992, 8.472, 11.015], [5.993, 9.887, 9.014], [3.997, 5.646, 13.02], [3.993, 7.061, 15.022], [5.99, 8.474, 15.022], [5.994, 9.886, 13.018], [7.98, 0.037, 17.021], [0.026, 1.415, 19.084], [1.903, 2.898, 19.059], [1.973, 4.227, 17.047], [7.981, 0.034, 21.09], [7.973, 1.408, 23.068], [1.989, 2.821, 23.091], [1.978, 4.234, 21.062], [7.977, 5.649, 17.007], [7.909, 6.985, 19.054], [1.997, 8.492, 19.059], [1.983, 9.937, 16.93], [7.977, 5.649, 21.101], [0.003, 7.053, 23.095], [1.976, 8.467, 23.09], [1.956, 9.961, 21.179], [4.012, 11.258, 16.933], [3.969, 1.426, 19.053], [6.081, 2.895, 19.059], [6.012, 4.226, 17.005], [4.011, 11.259, 21.173], [4.012, 1.428, 23.094], [5.999, 2.823, 23.091], [6.007, 4.233, 21.105], [4.005, 5.624, 17.024], [4.08, 6.989, 19.058], [5.999, 8.477, 19.059], [6.012, 9.862, 17.02], [4.005, 5.625, 21.084], [3.992, 7.059, 23.091], [6.014, 8.461, 23.091], [6.037, 9.886, 21.089], [7.98, 0.037, 25.103], [0.026, 1.415, 27.166], [1.903, 2.898, 27.141], [1.973, 4.227, 25.129], [7.981, 0.034, 29.173], [7.973, 1.408, 31.15], [1.989, 2.821, 31.173], [1.978, 4.234, 29.144], [7.977, 5.649, 25.089], [7.909, 6.985, 27.137], [1.997, 8.492, 27.142], [1.983, 9.937, 25.012], [7.977, 5.649, 29.183], [0.003, 7.053, 31.177], [1.976, 8.467, 31.172], [1.956, 9.961, 29.261], [4.012, 11.258, 25.016], [3.969, 1.426, 27.135], [6.081, 2.895, 27.141], [6.012, 4.226, 25.087], [4.011, 11.259, 29.255], [4.012, 1.428, 31.176], [5.999, 2.823, 31.173], [6.007, 4.233, 29.187], [4.005, 5.624, 25.106], [4.08, 6.989, 27.14], [5.999, 8.477, 27.141], [6.012, 9.862, 25.102], [4.005, 5.625, 29.166], [3.992, 7.059, 31.173], [6.014, 8.461, 31.173], [6.037, 9.886, 29.171]]}, "superlattice_after_relaxing": {"cell_A": [[7.99, 0.0, 0.0], [0.0, 11.3, 0.0], [0.0, 0.0, 32.188]], "symbols": ["Al", "As", "Al", "As", "Al", "As", "Ga", "As", "Al", "As", "Al", "As", "Al", "As", "Al", "As", "Al", "As", "Ga", "As", "Ga", "As", "Ga", "As", "Ga", "As", "Al", "As", "Ga", "As", "Ga", "As", "Al", "As", "Al", "As", "Al", "As", "Ga", "As", "Al", "As", "Al", "As", "Al", "As", "Al", "As", "Al", "As", "Ga", "As", "Ga", "As", "Ga", "As", "Ga", "As", "Al", "As", "Ga", "As", "Ga", "As", "Ge", "Ge", "Si", "Ge", "Si", "Ge", "Ge", "Ge", "Ge", "Ge", "Sn", "Ge", "Ge", "Ge", "Ge", "Ge", "Ge", "Sn", "Ge", "Ge", "Ge", "Ge", "Ge", "Ge", "Ge", "Ge", "Ge", "Ge", "Ge", "Ge", "Ge", "Ge", "Ge", "Ge", "Si", "Ge", "Si", "Ge", "Ge", "Ge", "Ge", "Ge", "Sn", "Ge", "Ge", "Ge", "Ge", "Ge", "Ge", "Sn", "Ge", "Ge", "Ge", "Ge", "Ge", "Ge", "Ge", "Ge", "Ge", "Ge", "Ge", "Ge", "Ge", "Ge"], "positions_A": [[7.99, -0.043, 0.981], [0.001, 1.335, 3.008], [2.003, 2.743, 2.992], [2.005, 4.179, 0.986], [7.99, -0.067, 5.012], [7.99, 1.338, 7.013], [2.0, 2.756, 7.001], [1.995, 4.162, 4.992], [0.006, 5.601, 1.0], [0.001, 6.977, 3.025], [2.001, 8.381, 3.023], [1.998, 9.832, 1.052], [7.991, 5.575, 5.02], [0.002, 6.987, 7.013], [1.997, 8.404, 6.999], [1.996, 9.815, 5.004], [3.995, 11.257, 1.025], [3.994, 1.33, 3.04], [5.987, 2.745, 3.0], [5.987, 4.197, 1.013], [3.999, -0.073, 5.03], [3.996, 1.34, 7.02], [5.99, 2.754, 7.001], [5.997, 4.162, 4.999], [3.992, 5.636, 0.941], [3.994, 6.972, 3.007], [5.99, 8.38, 3.0], [5.992, 9.828, 1.009], [3.998, 5.569, 5.011], [3.992, 6.985, 7.012], [5.991, 8.4, 7.002], [5.996, 9.81, 4.994], [7.989, -0.071, 9.014], [0.0, 1.335, 11.024], [2.0, 2.749, 11.011], [1.995, 4.162, 9.008], [7.988, -0.087, 13.021], [7.985, 1.378, 15.001], [1.997, 2.808, 15.076], [1.998, 4.15, 13.015], [0.001, 5.578, 9.011], [0.001, 6.983, 11.015], [1.998, 8.394, 10.975], [1.998, 9.816, 8.989], [7.991, 5.556, 13.005], [-0.004, 7.002, 14.983], [1.989, 8.422, 14.971], [1.997, 9.803, 12.958], [3.998, 11.22, 9.005], [3.994, 1.336, 10.994], [5.988, 2.75, 10.997], [5.997, 4.164, 8.999], [3.998, -0.085, 12.985], [4.001, 1.38, 14.943], [5.993, 2.8, 15.027], [5.994, 4.158, 12.991], [3.998, 5.572, 9.014], [3.995, 6.985, 11.02], [5.993, 8.393, 11.004], [5.994, 9.811, 9.005], [3.996, 5.562, 13.026], [3.999, 7.001, 15.03], [6.0, 8.44, 15.055], [5.993, 9.798, 13.005], [7.986, 0.062, 17.075], [0.027, 1.501, 19.097], [1.901, 2.986, 19.085], [1.975, 4.256, 17.054], [7.982, 0.113, 21.096], [7.973, 1.487, 23.069], [1.989, 2.902, 23.103], [1.978, 4.315, 21.08], [7.97, 5.669, 17.045], [7.909, 7.08, 19.048], [1.998, 8.594, 19.04], [1.975, 9.964, 16.855], [7.979, 5.734, 21.095], [0.002, 7.134, 23.093], [1.977, 8.549, 23.102], [1.955, 10.038, 21.183], [4.003, 11.283, 16.94], [3.967, 1.513, 19.032], [6.083, 2.979, 19.077], [6.011, 4.236, 16.987], [4.009, 11.34, 21.16], [4.01, 1.508, 23.09], [5.999, 2.904, 23.103], [6.008, 4.317, 21.117], [4.012, 5.635, 17.089], [4.081, 7.085, 19.063], [5.999, 8.573, 19.073], [6.014, 9.896, 17.004], [4.004, 5.707, 21.084], [3.991, 7.14, 23.089], [6.012, 8.542, 23.102], [6.038, 9.969, 21.104], [7.98, 0.115, 25.101], [0.028, 1.495, 27.156], [1.9, 2.981, 27.142], [1.973, 4.309, 25.135], [7.98, 0.136, 29.163], [7.98, 1.419, 31.181], [1.991, 2.838, 31.1], [1.973, 4.329, 29.134], [7.976, 5.73, 25.087], [7.907, 7.069, 27.131], [1.999, 8.575, 27.18], [1.983, 10.013, 25.034], [7.975, 5.751, 29.182], [0.001, 7.074, 31.226], [1.976, 8.503, 31.172], [1.954, 10.062, 29.303], [4.01, 11.34, 25.02], [3.965, 1.504, 27.149], [6.081, 2.972, 27.157], [6.011, 4.306, 25.101], [4.012, 11.357, 29.29], [4.002, 1.452, 31.272], [5.997, 2.842, 31.152], [6.012, 4.319, 29.202], [4.005, 5.705, 25.1], [4.083, 7.069, 27.131], [5.998, 8.562, 27.15], [6.01, 9.944, 25.111], [4.007, 5.708, 29.15], [3.992, 7.102, 31.17], [6.014, 8.492, 31.121], [6.039, 9.987, 29.173]]}, "run_times": ["r²SCAN+rVV10 relaxation of a strained layer in VASP, 2 runs (32 atoms): 642 to 2,243 s each on 16 vCPUs (AMD EPYC, Intel Xeon).", "r²SCAN and HSE06 levels of a strained layer in VASP, 2 runs (32 atoms): 1,184 to 4,935 s each on 16 vCPUs (AMD EPYC).", "r²SCAN levels of a strained layer, without and with spin–orbit coupling, in VASP, 2 runs (32 atoms): 316 to 1,134 s each on 16 vCPUs (AMD EPYC, Intel Xeon).", "r²SCAN relaxation of the superlattice in VASP (128 atoms): 1,729 s on 60 vCPUs (AMD EPYC)."]}